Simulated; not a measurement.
{"formula": "ScNi6Ga6", "space_group": "Immm", "property": "magnetic ground state among collinear orders", "method": {"name": "r²SCAN", "program": "dft", "known_error": "On metals of V to Ni other than oxides and halides in our tests, it told rightly whether a magnet has a net moment or is an antiferromagnet in 82 of 96, made strong magnets' net moments 14% too large on average, and gave moments to 13 of 22 that have no magnetic order. Its competing phases and elements may have used any of our builds. Put on one zero, their energies agreed within 0.13 meV per atom in nine of ten, but about one magnetic run in fifty ended in another state."}, "notes": ["The moments are spins alone, and a site's is that within a sphere whose radius is about 0.4 of its atom's shortest bond.", "A label such as Ni1 counts that element's sites, in the structure's order.", "The polarisation is averaged over about 0.1 eV.", "Moments that are too large can reverse the polarisation's sign, as they do in iron.", "In our tests r²SCAN made most magnetic metals' net moments too large, a few by over half. A weak moment can be several times too large, and even a large one may not be real."], "caution": "Some of these results are doubtful; see the notes after them.", "values": {"magnetic_order": "ferromagnetic", "kind_of_order_is_decided_in_this_method": false, "net_moment_μB_per_formula_unit": 0.75, "magnetisation_T": 0.052, "site_moments_μB": {"Ni1": 0.14, "Ni2": 0.14}, "spin_polarisation_at_fermi_level_percent": 27, "list_of_orders": [{"order": "parallel spins", "energy_meV_per_magnetic_atom": 0}, {"order": "no moments", "energy_meV_per_magnetic_atom": 2.1}]}, "structure": {"cell": {"a": 4.933, "b": 8.075, "c": 8.512}, "sites": [["Sc", "2a", 0, 0, 0], ["Ni", "4h", 0, 0.2611, 0.5], ["Ni", "8k", 0.25, 0.25, 0.25], ["Ga", "4g", 0, 0.3381, 0], ["Ga", "4i", 0, 0, 0.3418], ["Ga", "4j", 0.5, 0, 0.1794]], "relaxed_in": "r²SCAN", "starting_structure": "a calculated one from the Alexandria database"}, "ground_state": {"method": "r²SCAN", "program": "dft", "energy_above_hull_meV_per_atom": 6}, "notes_on_the_results": {"notes": ["By their coarse meshes of k-points, the list's energies can be several meV off.", "The magnetic order is undecided, since the lowest states are too close to rank with confidence. One of them has no moments, and the values are for another. DFT often gives a metal weak moments that the real one lacks, so this one's may not be real.", "No state is clearly lower than this one, of those found from seven collinear starts. The list's distances and energies, per Ni, are from rougher runs with fewer k-points, on the structure relaxed from parallel spins. With the two compared states relaxed and with the full k-points, the best other state lies 1.6 meV per Ni higher. One rougher run, whose opposed spins are slight within the atomic spheres, ended 0.2 meV per Ni above parallel spins, and isn't counted among the other states."]}}